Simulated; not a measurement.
{"formula": "C11H12Cl2N6O", "space_group": "P-1", "property": "effective masses", "method": {"name": "r²SCAN+rVV10 without spin–orbit coupling or phonons, as the bare bands' conductivity masses, averaged over each edge's carriers at 300 K", "program": "The DFT code and BoltzTraP2 26.3.1"}, "notes": ["A carrier's mass is the harmonic mean over directions.", "The distance to the next band is the least at one k-point, among the states within 0.1 eV of the edge.", "Values are capped at 50 mₑ. A heavier mass is only rough, and the interpolation's noise can make it far too light.", "Coordinates of k are in the reciprocal axes of the conventional cell.", "The remaining notes are on the crystal's structure and ground state.", "In a crystal of molecules, the gap in r²SCAN+rVV10 was typically 35 to 45% narrower than by G₀W₀ in our tests."], "caution": "Some of these results are doubtful; see the notes after them.", "values": {"electron_mass_mₑ": 4.0, "electron_masses_by_direction_mₑ": {"at 7° from [1−10]": 1.7, "at 8° from [110]": 6.9, "at 3° from the normal to the ab plane": "over 50"}, "electron_density_of_states_mass_mₑ": 5.5, "effective_density_of_conduction_states_at_300_K_per_cm3": 3.2e+20, "conduction_bottom_at": "Γ", "distance_to_the_next_conduction_band_eV": 0.11, "hole_mass_mₑ": 13, "hole_masses_by_direction_mₑ": {"at 11° from [1−10]": 6.2, "at 11° from the normal to the ab plane": 23, "at 11° from [110]": 50}, "hole_density_of_states_mass_mₑ": 14, "effective_density_of_valence_states_at_300_K_per_cm3": 1.3e+21, "valence_top_at": "near k = (−0.28, 0.14, 0.42)", "distance_to_the_next_valence_band_eV": 0.0}, "structure": {"cell": {"a": 7.394, "b": 9.506, "c": 10.456, "alpha": 107.38, "beta": 107.88, "gamma": 101.37}, "sites": [["C", "2i", 0.0946, 0.2388, 0.0714], ["C", "2i", 0.1639, 0.4132, 0.1251], ["C", "2i", 0.1692, 0.3442, 0.5466], ["C", "2i", 0.1926, 0.9516, 0.4544], ["C", "2i", 0.1925, 0.8227, 0.3481], ["C", "2i", 0.2701, 0.2363, 0.5775], ["C", "2i", 0.2742, 0.1016, 0.4639], ["C", "2i", 0.2882, 0.4789, 0.7918], ["C", "2i", 0.278, 0.8414, 0.251], ["C", "2i", 0.3674, 0.1199, 0.369], ["C", "2i", 0.3701, -0.01, 0.2638], ["H", "2i", 0.0232, 0.6017, 0.6044], ["H", "2i", 0.0469, 0.2406, 0.3212], ["H", "2i", 0.0322, 0.4521, 0.1026], ["H", "2i", 0.109, 0.0424, 0.9345], ["H", "2i", 0.1313, 0.9387, 0.5336], ["H", "2i", 0.128, 0.7069, 0.3418], ["H", "2i", 0.2344, 0.2185, 0.9298], ["H", "2i", 0.2456, 0.4611, 0.2431], ["H", "2i", 0.2593, 0.4563, 0.0748], ["H", "2i", 0.291, 0.7002, 0.8867], ["H", "2i", 0.2796, 0.7423, 0.1676], ["H", "2i", 0.4344, 0.627, 1.0028], ["O", "2i", 0.0156, 0.8287, 0.8806], ["N", "2i", 0.0532, 0.3223, 0.4125], ["N", "2i", 0.1541, 0.1613, 0.9722], ["N", "2i", 0.1836, 0.4672, 0.6575], ["N", "2i", 0.3253, 0.6087, 0.9058], ["N", "2i", 0.3458, 0.2462, 0.7124], ["N", "2i", 0.3554, 0.3656, 0.8234], ["Cl", "2i", 0.5022, 0.9888, 0.8457], ["Cl", "2i", 0.4959, 0.304, 0.3916]], "relaxed_in": "r²SCAN+rVV10", "starting_structure": "a measured one from the Crystallography Open Database"}, "ground_state": {"method": "r²SCAN+rVV10", "program": "dft", "energy_above_hull_meV_per_atom": 250, "magnetic_order": "none"}, "notes_on_the_results": {"notes": ["Electrons, whose edge lies at Γ: 1.68 mₑ at 7° from [1−10], 6.89 at 8° from [110] and 76 at 3° from the normal to the ab plane, with a harmonic mean of 3.97. Their density-of-states mass, with all bands and valleys, is 5.50 mₑ. At the edge's own wavevector, the next band lies 0.37 eV higher. Among the states within 0.1 eV of the edge, that vertical distance falls to about 0.11 eV.", "HSE06 puts the valence top near k = (0.39, 0.37, −0.31), so the holes' masses may differ from these.", "The remaining notes are on the crystal's structure and ground state.", "Its volume ends 7% smaller than in the measured structure from which it began. The calculation leaves out thermal and zero-point expansion."], "on_the_method": {"known_error": "We have no test on crystals of molecules or on bands as narrow as its electrons' and holes', whose masses depend strongly on the functional, and whose real carriers often hop as small polarons."}}, "run_times": {"this_property": ["r²SCAN+rVV10 single point with band energies, 6 runs (64 atoms, 18 k-points): from 18 s (bands at 1 k-point) to 2.0 min (bands at 320 k-points) on 16 vCPUs (Intel Xeon), summing to 6.2 min.", "BoltzTraP2, band interpolation and Boltzmann transport (64 atoms, 7 bands, 566 irreducible k-points): 4 s on 4 vCPUs (AMD EPYC).", "Together these used 1.7 vCPU-hours."]}}